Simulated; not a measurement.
{"formula": "GeO2", "space_group": "P4_12_12", "property": "surface energy and band edges", "of": {"face": "(1 0 0)", "termination": "GeO, with O at 0.28 Å beneath it as cut"}, "method": {"name": "r²SCAN on a slab, with HSE06 for the band edges that are marked so", "program": "dft", "known_error": "In our tests on ten faces, ionisation energies were on average 0.4 eV off in HSE06 and 0.8 in r²SCAN, and up to 1.1 and 1.7 too low (MgO), and seven faces' affinities 0.3 and 0.4 eV off on average, and up to 0.9 and 1.2; the surface energy is untested."}, "notes": ["The band edges are the crystal's own, and leave out the face's states in the gap.", "The cut breaks 5.6 Ge–O (1.75 Å) bonds per nm², for the two new faces together.", "The slab is bare and stoichiometric. A learned potential (PET-OMat) chose its cut and starting positions, from which r²SCAN relaxed it, with its middle held. A reconstruction may have been missed.", "The remaining notes are on the crystal's structure and ground state.", "The gap in r²SCAN is typically 20 to 30% too narrow, by our tests."], "caution": "Some of these results are doubtful; see the notes after them.", "values": {"surface_energy_J_per_m2": 1.09, "ionisation_energy_eV": 9.05, "electron_affinity_eV": 4.85, "ionisation_energy_hse06_eV": 9.95, "electron_affinity_hse06_eV": 4.5, "gap_at_face_eV": 3.67, "filled_surface_states_above_valence_top_eV": 0.53, "tensile_surface_stress_averaged_over_directions_N_per_m": -2.2, "outer_atoms_move_out_from_slab_middle_A": {"Ge": -1.03, "O": -1.55}}, "structure": {"cell": {"a": 4.98, "c": 7.11}, "sites": [["Ge", "4a", 0.1742, 0.1742, 0], ["O", "8b", 0.1671, 0.7742, 0.4573]], "relaxed_in": "r²SCAN", "starting_structure": "a calculated one from the Materials Project", "slab": {"atoms": 60, "thickness_A": 24.9, "surface_cell": {"a": 4.98, "b": 7.11, "gamma": 90.0}}}, "ground_state": {"method": "r²SCAN", "program": "dft", "energy_above_hull_meV_per_atom": 72, "magnetic_order": "none"}, "notes_on_the_results": {"notes": ["Relaxing forms new Ge–O bonds of 1.76 Å in place of severed ones.", "It moves O atoms by up to 1.6 Å, so the values are of a face that has rearranged, and may no longer end as it was cut.", "The surface energy isn't converged with thickness: a thinner slab gives 1.2 J/m².", "The remaining notes are on the crystal's structure and ground state.", "The crystal lies 72 meV per atom above another structure of this formula, one from the Materials Project in space group P4_2/mnm."]}, "run_times": {"this_property": ["The learned potential PET-OMat, first guess at the structure, which DFT may not use (12 atoms): 8 s on 4 vCPUs (AMD EPYC).", "The learned potential PET-OMat, screening and relaxations of candidate slabs, 3 runs (at most 128 atoms): from 1.9 min (1 face) to 15 min (14 faces) on 16 vCPUs (AMD EPYC), summing to 20 min.", "r²SCAN relaxation in a fixed cell, 8 runs (cell with vacuum): from 15 s (24 atoms, 16 k-points, 6 steps) to 40 s (60 atoms, 12 k-points, 7 steps) on 16 vCPUs, summing to 3.3 min.", "r²SCAN single point, 6 runs (cell with vacuum): from 13 s (36 atoms, 15 k-points) to 23 s (60 atoms, 15 k-points) on 16 vCPUs (AMD EPYC), summing to 1.7 min.", "r²SCAN single point, 9 runs: from 7 s (12 atoms, 75 k-points) to 28 s (36 atoms, 6 k-points, cell with vacuum) on 4 vCPUs (AMD EPYC), summing to 2.5 min.", "r²SCAN single point with band energies, 4 runs (cell with vacuum): from 33 s (36 atoms, 25 k-points, bands at 28 k-points) to 50 s (60 atoms, 15 k-points, bands at 22 k-points) on 16 vCPUs (AMD EPYC), summing to 2.5 min.", "r²SCAN single point with band energies, 2 runs (12 atoms, bands at 1 k-point): 6 s (32 k-points) and 6 s (75 k-points) on 4 vCPUs (AMD EPYC).", "HSE06 single point (12 atoms, 32 k-points): 9 s on 16 vCPUs (AMD EPYC).", "HSE06 single point, 4 runs (cell with vacuum): from 24 s (24 atoms, 9 k-points) to 57 s (36 atoms, 6 k-points) on 16 vCPUs (AMD EPYC), summing to 2.5 min.", "Together these used 8.2 vCPU-hours.", "These runs were for 4 cuts of its faces together."]}}